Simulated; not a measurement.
{"fragment": "Mo(CH3)F5", "formula": "MoCH3F5", "face": "Mo(110)", "about": "Part of a network of reactions for the thermal atomic layer deposition of Mo on itself. The slab was cut from the crystal at rev-vdW-DF2's lattice (a = 3.149 Å), and is 6.7 Å thick, with its lowest 50% of atoms held. In rev-vdW-DF2's tests of this slab with Cl, CO and an adatom, a finer k-mesh than the energies' moved an energy of adsorption by up to 0.03 eV (1.5%), a wider cell (where the site was the same) by 0.02 eV (0.8%), and more held layers by 0.02 eV (0.9%), where the percentages are of those energies' mean size. ", "method": "Plane-wave PAW DFT. rev-vdW-DF2 made the structures and vibrations, from starts that learned potentials proposed, and r²SCAN+rVV10, optB88-vdW and RPBE are single points on those structures. optB88-vdW is close kin to rev-vdW-DF2, so their agreement shows little, and RPBE has no dispersion, so it binds large fragments too weakly. A star marks what is adsorbed. Each fragment is alone in its cell on a clean face, where a film that grows is crowded and rough. Energies are electronic, with no zero-point energy unless they say so. The slab is Mo64, with its lowest 32 atoms held, in a cell of 1.12 nm² by 25 Å, with a dipole correction. Its k-mesh is 2×2 shifted for structures and 3×3 for energies, which are extrapolated from a Gaussian smearing of 0.2 eV. Each energy had a search for lower electronic states. rev-vdW-DF2's also tested for a magnet, and the other methods have spin only where it found one. Free molecules and solids were relaxed in rev-vdW-DF2 too, in cells and meshes of their own, and each method has one cutoff for them and the slab. Atoms count as bonded within 1.22 times the sum of their covalent radii plus 0.1 Å, and hollows of different stacking aren't told apart. Wavenumbers are with the slab held still, so by the reduced mass the stretch of a bond to one of its atoms is too low, by up to about half where that atom is much the lighter.", "search": "The learned potential PET-MAD relaxed 112 starts, which were made by docking it at random sites. It then tried 96 changes to the lowest. Another learned potential relaxed 144 more starts. DFT relaxed 5 of the proposed structures.", "known_errors": ["Against 9 binding energies of H, O and small molecules on Ru, Rh and Ir, derived from measurements, the mean absolute error was 0.33 eV (29% of the mean size) in rev-vdW-DF2, 0.49 (43%) in r²SCAN+rVV10, 0.33 (29%) in optB88-vdW and 0.29 (25%) in RPBE. In rev-vdW-DF2, all of them were too strong. RPBE's error is mostly that of NH₃ and two alkanes, which it binds too weakly or not at all. In rev-vdW-DF2, 7 differences between them of over 0.2 eV (0.61 on average) were 25% off, and 100% had the right sign. So rev-vdW-DF2 missed our pass mark (0.2 eV and 25%, with differences under 50% off and 85% right in sign). Trends between faces are barely tested. No measured case had a halogen, a precursor or a large ligand, or was on Mo or a compound.", "In all 26 whole reactions that were checked against tabulated enthalpies (of metal halides, carbonyls and RuO₄), all four methods put the way from the gaseous precursor to the film too far uphill, by a mean 1.6 to 1.9 eV a molecule (47% to 57% of the mean size). Their spread doesn't show this error, and how it's shared among the steps is unknown.", "A random 75 early fragments were searched again, about three times as hard and from another seed. In rev-vdW-DF2 that found a state over 0.1 eV lower (3% of a mean formation energy) in 6 of them, by at most 0.8 eV. The larger ones among them had had about 50 to 65 starts on PET-MAD, where later ones have 112."], "first_starts_that_became_something_else_on_PET-MAD": {"Mo(CH3)F3* + 2 F*": 45, "Mo(CH3)F4* + F*": 22, "Mo(CH3)F2* + 3 F*": 9, "MoF4* + CH3* + F*": 6, "others": 1}, "run_times": ["a search for a fragment's poses with the learned potential PET-MAD (74 atoms): 774 s on 16 vCPUs (AMD EPYC).", "relaxations with a learned potential, and not DFT (74 atoms): 22 s on one shared H100.", "rev-vdW-DF2 relaxation of a slab, 6 runs (64 to 74 atoms): 29 to 562 s each on 16 vCPUs (AMD EPYC, Intel Xeon).", "rev-vdW-DF2 single point on a slab, with a search for lower electronic states, 2 runs (64 atoms): 20 to 281 s each on 16 vCPUs (AMD EPYC).", "r²SCAN+rVV10 single point on a slab, with a search for lower electronic states (64 atoms): 166 s on 16 vCPUs (AMD EPYC).", "optB88-vdW single point on a slab, with a search for lower electronic states (64 atoms): 41 s on 16 vCPUs (AMD EPYC).", "RPBE single point on a slab, with a search for lower electronic states (64 atoms): 45 s on 16 vCPUs (AMD EPYC)."]}